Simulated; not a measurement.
{"formula": "Na2SrCoV2O8", "space_group": "P2_1/c", "property": "effective masses", "method": {"name": "r²SCAN+U without spin–orbit coupling or phonons, as the bare bands' conductivity masses, averaged over each edge's carriers at 300 K", "program": "The DFT code and BoltzTraP2 26.3.1"}, "notes": ["A carrier's mass is the harmonic mean over directions.", "The distance to the next band is the least at one k-point, among the states within 0.1 eV of the edge.", "A density-of-states mass is that of one band with both spins which would hold as many carriers.", "The moments are held in their order, which a real crystal may have lost at 300 K. Another order, even of nearly the same energy, can halve or double a heavy mass.", "Values are capped at 50 mₑ. A heavier mass is only rough, and the interpolation's noise can make it far too light.", "These masses can depend strongly on the U, and with the same U two codes differed by a quarter in one of our tests. Real carriers in such a crystal may hop as small polarons, which are left out.", "Coordinates of k are in the reciprocal axes of the conventional cell.", "The remaining notes are on the crystal's structure and ground state.", "In our tests on oxides, the gap in r²SCAN with a U missed measured ones by 0.5 eV on average, and was about as often too wide as too narrow.", "r²SCAN+U can choose the wrong magnetic order, or give one to a crystal that really has none."], "caution": "Some of these results are doubtful; see the notes after them.", "values": {"electron_mass_mₑ": 3.4, "electron_masses_by_direction_mₑ": {"along c": 2.0, "along b": 2.6, "along a": "over 50"}, "electron_density_of_states_mass_mₑ": 2.3, "effective_density_of_conduction_states_at_300_K_per_cm3": 8.7e+19, "conduction_bottom_at": "Γ", "distance_to_the_next_conduction_band_of_its_spin_eV": 0.03, "distance_to_the_conduction_bottom_of_the_other_spin_eV": 0.36, "hole_mass_mₑ": 12, "hole_masses_by_direction_mₑ": {"along b": 4.6, "at 2° from [10−1]": "over 50", "at 22° from [101]": "over 50"}, "hole_density_of_states_mass_mₑ": 9.6, "effective_density_of_valence_states_at_300_K_per_cm3": 7.4e+20, "valence_top_at": "zone-boundary point k = (0, 0.5, 0.5)", "distance_to_the_next_valence_band_of_its_spin_eV": 0.0, "distance_to_the_valence_top_of_the_other_spin_eV": 0.17}, "structure": {"cell": {"a": 13.637, "b": 5.474, "c": 9.556, "beta": 89.85}, "sites": [["Na", "4e", 0.0835, 0.0228, 0.3164], ["Na", "4e", 0.4171, 0.5361, 0.149], ["Sr", "4e", 0.2491, 0.5611, 0.458], ["Co", "2a", 0, 0, 0], ["Co", "2b", 0.5, 0, 0], ["V", "4e", 0.1348, 0.0193, 0.6478], ["V", "4e", 0.365, 0.0387, 0.315], ["O", "4e", 0.0733, 0.0092, 0.8047], ["O", "4e", 0.0832, 0.6909, 0.037], ["O", "4e", 0.1201, 0.1878, 0.0832], ["O", "4e", 0.2463, 0.0332, 0.3634], ["O", "4e", 0.2519, 0.5599, 0.1816], ["O", "4e", 0.3823, 0.0037, 0.1367], ["O", "4e", 0.4154, 0.1879, 0.8638], ["O", "4e", 0.4252, 0.6871, 0.9054]], "relaxed_in": "r²SCAN+U (U = 2.3 eV on Co and 1 eV on V)", "starting_structure": "a measured one from the Crystallography Open Database"}, "ground_state": {"method": "r²SCAN+U", "program": "dft", "energy_above_hull_meV_per_atom": 0, "magnetic_order": "ferromagnetic", "kind_of_order_is_decided_in_this_method": false}, "notes_on_the_results": {"notes": ["Electrons, whose edge lies at Γ: 2.02 mₑ along c, 2.57 along b and 260 along a, with a harmonic mean of 3.38. Their density-of-states mass, that of one band with both spins which would hold as many carriers as all their valleys do, is 2.29 mₑ. At the edge's own wavevector, the next band of its spin lies 0.06 eV higher. Among the states within 0.1 eV of the edge, that vertical distance falls to about 0.03 eV. The other spin's edge lies about 0.36 eV higher.", "Holes, whose edge lies at the zone-boundary point k = (0, 0.5, 0.5): 4.61 mₑ along b, 54 at 2° from [10−1] and 60 at 22° from [101], with a harmonic mean of 11.9. Their density-of-states mass, that of one band with both spins which would hold as many carriers as all their valleys do, is 9.57 mₑ. Two bands of one spin meet at the edge, to within 5 meV. The other spin's edge lies about 0.17 eV lower.", "The remaining notes are on the crystal's structure and ground state.", "The magnetic order is undecided, since the lowest states are too close to rank with confidence."], "on_the_method": {"known_error": "We have no test on magnets or on bands as narrow as its electrons' and holes', whose masses depend strongly on the functional and the U, and whose real carriers often hop as small polarons."}}, "run_times": {"this_property": ["r²SCAN+U single point with band energies, 10 runs (56 atoms, 60 k-points, spin-polarised): from 36 s (bands at 1 k-point) to 3.9 min (bands at 160 k-points) on 16 vCPUs (AMD EPYC), summing to 24 min.", "BoltzTraP2, band interpolation and Boltzmann transport (56 atoms, 24 bands, 327 irreducible k-points): 11 s on 4 vCPUs (AMD EPYC).", "Together these used 6.3 vCPU-hours."]}}